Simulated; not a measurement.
{"molecule": "HiPr-amd", "what": "The cross section and rate for the ionisation of N,N'-diisopropylacetamidine by electrons, with its polarisability, in the gas", "formula": "C8H18N2", "smiles": "CC(=NC(C)C)NC(C)C", "about": "Each species is calculated as one molecule in vacuum, in its lowest form found. Molecules are chosen to fill series, and some have never been made.", "method": {"structure": "The lowest form found of the neutral, a singlet, from starts that the learned potential OrbMol-v2 proposed. It was relaxed in ωB97X-D3(BJ), in PySCF.", "cross_section": "The binary-encounter-Bethe (BEB) model of Kim and Rudd (Phys. Rev. A 50, 3954), a formula with no fitted constant, on the binding and kinetic energies of Hartree–Fock orbitals from PySCF 2.15.1. Those are in def2-TZVP. The level with the largest share (99%) of the orbital that ωB97X-D3(BJ)'s ion lacks is moved to ωB97M-V's vertical ionisation energy, as is any that lies above that, and the others keep Hartree–Fock's energies, which are often too deep. The rates depend strongly on those levels, so they're rougher than the peak. It's the total over all the ions that a collision gives, but leaves out excitation followed by autoionisation. Orbitals of like energies are listed together.", "on_G₀W₀'s_levels": "The same sum, on ωB97X-D3(BJ)'s orbitals in that basis, with their binding energies from PySCF's G₀W₀ (density-fitted, by analytic continuation), and with no level moved. Each estimates a band of the photoelectron spectrum, without spin–orbit coupling, though beyond about 20 eV a real band often breaks up into satellites. Levels that DFT puts deeper than 40 eV only keep DFT's energies, and are marked so. A level's make-up is Löwdin's, in the free atoms' orbitals.", "dipole_and_polarisability": "ωB97M-V without its VV10 term, in PySCF, with all electrons in x2c-TZVPPall and diffuse functions. The polarisability is the electronic part alone, from the dipole in small static fields."}, "checks_against_measurements": ["On 13 measured peak cross sections of main-group molecules (etchants, CO2 and halides of Si, Ga, Ge and Sn), BEB on Hartree–Fock's levels is off by a mean of 1.54 Å² (20.6%), and it misses the limits that were set beforehand (20% in values, 50% in their differences, and 85% of those with the right sign). Its mean signed error is -9.8%, and its largest is 3.71 Å². Its differences between related molecules are 38% off, and 10 of the 11 that are clearly not zero have the right sign. On those 13, BEB on G₀W₀'s levels is off by 22.7%, and misses the limits too. On 7 more (alcohols, oxides of nitrogen and C2H2), which are too few to judge, the two are off by 12.5% and 20.6%, or 16.1% and 19.5% with a rough value for SiMe4.", "The rates, and the cross sections away from the peak, aren't checked.", "On 240 measured photoelectron bands up to 20 eV, of 50 small closed-shell molecules with no metal (matched in order), G₀W₀ is off by a mean of 0.24 eV (1.6%) and at most 1.0 eV, which passes the limit of 3% that was set beforehand. On 58 measured first bands of closed shells, many with heavy atoms, G₀W₀ is off by a mean of 0.15 eV (1.3%) and at most 0.5 eV, which passes the limit of 3% that was set beforehand. Radicals' aren't checked.", "On 16 measured polarisabilities (of hydrides, halides, three metallocenes and OsO4), ωB97M-V is off by a mean of 0.31 Å³ (3.6%), which passes the limit of 6% that was set beforehand, as do its trends. Its mean signed error is -2.2%, and its largest is 0.93 Å³. Its differences between related molecules are 11% off, and 23 of the 23 that are clearly not zero have the right sign."], "vertical_ionisation_energy_eV": {"ωB97M-V": 7.97, "PBE0-D3(BJ)": 7.78, "r²SCAN-D4": 7.68, "B2GP-PLYP-D3(BJ)": 8.02}, "Hartree–Fock_orbitals_[binding_eV,kinetic_eV,electrons]": [[8.9, 45.2, 2, "moved to the ionisation energy"], [10.2, 45.8, 2], [11.9, 37.4, 2], [12.8, 33.0, 4], [13.0, 32.6, 2], [13.4, 32.1, 2], [13.8, 35.2, 4], [14.2, 27.1, 2], [14.5, 26.9, 2], [15.0, 29.1, 4], [15.4, 27.5, 2], [16.0, 29.1, 4], [16.5, 28.8, 4], [17.7, 34.3, 2], [18.3, 32.3, 2], [19.7, 37.8, 2], [21.8, 36.1, 2], [22.3, 40.5, 2], [25.0, 35.0, 4], [26.5, 37.4, 2], [27.4, 40.7, 2], [28.6, 37.4, 2], [31.9, 48.5, 2], [34.4, 48.3, 2], [305.6, 435.9, 16], [422.6, 601.8, 4]], "BEB_cross_section_Å²": {"8 eV": 0.00574, "10 eV": 0.373, "12 eV": 0.908, "15 eV": 2.66, "20 eV": 7.82, "30 eV": 15.9, "50 eV": 23.0, "70 eV": 24.6, "100 eV": 24.2, "200 eV": 19.3, "500 eV": 11.4, "1000 eV": 6.9}, "its_peak": {"eV": 77, "Å²": 24.7}, "BEB_rate_coefficient_for_Maxwellian_electrons_m³_per_s": {"kT = 2 eV": {"value": 6e-16, "with_the_methods'_highest_and_lowest_ionisation_energies": [5.9e-16, 6.8e-16]}, "kT = 3 eV": {"value": 4.4e-15, "with_the_methods'_highest_and_lowest_ionisation_energies": [4.4e-15, 4.7e-15]}, "kT = 5 eV": {"value": 2.9e-14, "with_the_methods'_highest_and_lowest_ionisation_energies": [2.9e-14, 3e-14]}, "kT = 10 eV": {"value": 1.6e-13, "with_the_methods'_highest_and_lowest_ionisation_energies": [1.6e-13, 1.6e-13]}}, "on_G₀W₀'s_levels": {"G₀W₀_levels_[binding_eV,kinetic_eV,electrons,make-up]": [[8.2, 47.6, 2, "79% N 2p"], [8.9, 47.3, 2, "64% N 2p"], [11.0, 37.8, 2, "58% C 2p, 23% N 2p"], [11.8, 34.7, 2, "60% C 2p, 31% H 1s"], [12.2, 32.8, 4, "62% C 2p, 32% H 1s"], [12.6, 32.6, 2, "51% C 2p, 34% H 1s"], [12.9, 36.5, 4, "50% C 2p, 30% H 1s"], [13.4, 27.7, 2, "59% C 2p, 37% H 1s"], [13.8, 28.5, 4, "62% C 2p, 33% H 1s"], [14.3, 29.2, 4, "62% C 2p, 31% H 1s"], [14.8, 28.6, 2, "65% C 2p, 26% H 1s"], [15.1, 30.7, 4, "60% C 2p, 24% H 1s"], [15.3, 28.5, 2, "59% C 2p, 20% H 1s"], [16.2, 35.1, 2, "53% C 2p"], [16.6, 31.3, 2, "55% C 2p, 21% N 2p"], [17.8, 38.5, 2, "35% C 2p, 24% H 1s"], [19.6, 36.8, 2, "27% H 1s, 25% N 2p"], [19.9, 41.6, 2, "29% C 2s, 25% N 2p"], [22.2, 35.8, 4, "48% C 2s, 33% H 1s"], [23.2, 38.3, 2, "44% C 2s, 28% H 1s"], [23.8, 42.0, 2, "42% C 2s, 21% H 1s"], [24.8, 38.3, 2, "58% C 2s"], [27.0, 48.8, 2, "37% N 2s, 26% C 2s"], [29.2, 48.9, 2, "42% N 2s, 32% C 2s"], [279.6, 435.5, 16, "99% C 1s", "DFT's"], [391.5, 601.3, 4, "100% N 1s", "DFT's"]], "BEB_cross_section_Å²": {"10 eV": 0.436, "12 eV": 1.13, "15 eV": 3.73, "20 eV": 9.91, "30 eV": 19.0, "50 eV": 26.4, "70 eV": 27.9, "100 eV": 27.1, "200 eV": 21.5, "500 eV": 12.5, "1000 eV": 7.58}, "its_peak": {"eV": 74, "Å²": 28.0}, "BEB_rate_coefficient_for_Maxwellian_electrons_m³_per_s": {"kT = 2 eV": 7.5e-16, "kT = 3 eV": 5.6e-15, "kT = 5 eV": 3.6e-14, "kT = 10 eV": 1.9e-13}, "agreement": "Its first level, at 8.22 eV, is 3% above ωB97M-V's vertical ionisation energy. Its peak is 13% above that on Hartree–Fock's levels, and its rate at kT = 3 eV is 28% above theirs."}, "in_ωB97M-V": {"dipole_moment_D": 2.24, "mean_polarisability_Å³": 18.0}, "atoms_in_ωB97X-D3(BJ)_Å": "C 0.000 0.000 0.000; C 0.317 -1.450 -0.321; N -0.474 -2.442 -0.189; C -1.846 -2.239 0.257; C -2.776 -2.193 -0.959; C -2.224 -3.381 1.201; N 1.582 -1.649 -0.828; C 2.128 -2.983 -1.050; C 2.497 -3.673 0.265; C 3.318 -2.876 -2.000; H 0.844 0.661 -0.245; H -0.875 0.341 -0.572; H -0.233 0.118 1.069; H -1.964 -1.290 0.815; H -2.517 -1.353 -1.623; H -3.829 -2.080 -0.652; H -2.677 -3.123 -1.540; H -2.130 -4.347 0.679; H -1.552 -3.401 2.073; H -3.260 -3.274 1.561; H 2.246 -0.905 -0.697; H 1.325 -3.562 -1.530; H 3.304 -3.123 0.779; H 1.620 -3.718 0.926; H 2.847 -4.702 0.083; H 3.023 -2.414 -2.954; H 3.736 -3.873 -2.210; H 4.123 -2.267 -1.554", "run_times": ["ωB97X-D3(BJ) relaxations of a neutral species, with its vibrations, and its single points in four functionals and with spin–orbit coupling, and its ions at that structure, its Hartree–Fock orbitals and its dipole in small fields, in PySCF (28 atoms): 881 s on 16 vCPUs (AMD EPYC).", "ωB97X-D3(BJ) single points of a neutral and its cation, with the neutral's Hartree–Fock orbitals and G0W0 levels, in PySCF (28 atoms): 221 s on 16 vCPUs (AMD EPYC)."]}